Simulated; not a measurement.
{"material": "amorphous SiO₂/largely crystalline HfO₂ with an oxide layer of 75% Ta and 25% Sr", "family": "dipole layers between amorphous silica and largely crystalline hafnia", "design": {"dopant": "Ta", "codopant": "Sr", "share": 25}, "added_cations_1e14_per_cm2": {"Sr": 1.81, "Ta": 5.44}, "method": "Learned potentials made this structure. NEP89 quenched the two films, and PET-MAD relaxed them, and then, with every mass set to 25 u, melted the middle of the stack at 5000 K, held it at 3200 K for 4.5 ps, cooled it to 1400 K in 9 ps and then to 100 K, and relaxed it. r²SCAN at 500 eV (PAW, Γ point, dipole correction) then relaxed it for up to 12 steps, towards 0.12 eV/Å. Atoms tagged 0 stayed where the potentials put them, and those tagged 2 moved as one body. The undoped stacks' and crystalline oxides' values were calculated beforehand in the DFT code, with the same PAW files. A threshold shift is the vacuum step of a blank, which is the same stack with a layer of HfO₂, less this stack's.", "check_against_measurements": "This method missed its check: for six elements, differences between mean shifts were 0.32 V off, where 0.25 was allowed and predicting no change gives 0.44. That supports a large change's direction, and not its size. The other quantities are unchecked. Measured with Sr alone, in other stacks: the most negative of five caps of unknown dose (Kirsch et al., Applied Physics Letters, 2008), whose shifts were 0.25 to 0.6 V in size (Sivasubramani et al., VLSI Symposium 2007).", "limits": "There is no silicon channel, gate metal or fixed charge, and the layer was put at the interface by hand. The potentials have no explicit long-range electrostatics. PET-MAD's energies favour large dipoles more than r²SCAN's do, so it probably exaggerates differences between layers. The slab's free faces can set its gap. The melt's height is fixed by an assumed volume for each oxide, which the added thickness mostly repeats.", "note": "This is one small glass. Its step scatters from glass to glass by 0.6 to 1.2 V, depending on the layer, so only the mean of many is a prediction. A state's shares are as the DFT code divides it among the atoms, and another division would give other shares.", "zero_of_the_shifts": "The blank only adds HfO₂ to HfO₂, which should shift nothing, yet its vacuum step lies 0.26 ± 0.05 V from that of the stack with no layer, for an unknown cause. So the zero of these shifts is unsure by about that much, and those from the blank were mostly more negative than the measured ones.", "threshold_shift_of_all_cells_V": {"mean": -0.465, "standard_error": 0.065, "cells": 127, "mean_from_the_stack_with_no_layer": -0.205}, "r2SCAN": {"vacuum_step_hafnia_less_silica_eV": -2.267, "slab_gap_eV": 2.664, "highest_filled_state_shares": {"O": 0.94, "Si": 0.04, "Hf": 0.0, "Ta": 0.0, "Sr": 0.02}, "lowest_empty_state_shares": {"O": 0.36, "Si": 0.0, "Hf": 0.12, "Ta": 0.51, "Sr": 0.0}, "threshold_shift_V": 0.565, "largest_force_left_eV_per_angstrom": 0.042, "dopants": {"Sr": {"effective_coordination_number": 4.38, "oxygen_bond_angstrom": 2.483, "share_of_its_oxygens_on_Si": 0.78, "share_of_its_oxygens_on_Hf": 0.22}, "Ta": {"effective_coordination_number": 5.64, "oxygen_bond_angstrom": 1.977, "share_of_its_oxygens_on_Si": 0.13, "share_of_its_oxygens_on_Hf": 0.77}}, "Si_O_Si_bridges": 42, "oxygens_on_one_Si": 12, "O_O_bonds": 0}, "structure_from_the_learned_potentials": {"cell_angstrom": [10.5, 10.5, 29.0], "elements": "O O O O O Si Si Si Si O Si Si O O O O O O O O Si Si O O Si Si O O O O Si O O Si Si O O Si O O Si Si Si Si O Si O O O O O O Si Si O O O Si O O O O O Si O O O O O Si O O Hf O Hf Hf Hf Hf O O O O O O O O O O O Hf O O O O O O O O O O O O O O Hf Hf Hf O O O O O Hf Hf Hf O O O O O Hf Hf Hf Hf Hf Hf O Hf O Hf Hf O O O O O Hf Hf O O Hf O O O O O Ta O O Ta O O O Ta O O O O O O O Ta Sr O Ta O O Ta Sr", "tags": "0110100111100100111001010110001111000011111110111000011100000000001110012211112111212112212221211212122112122121212112121221222211221111212221121111111111111111111111111", "positions_angstrom": [[1.5, 6.109, 8.361], [0.417, 2.282, 11.929], [0.785, 10.101, 11.628], [9.453, 1.032, 5.034], [7.96, 8.185, 15.063], [4.208, 8.184, 6.039], [9.647, 2.476, 5.829], [8.23, 6.786, 14.279], [1.063, 8.534, 11.21], [4.903, 10.468, 11.026], [8.07, 4.74, 9.303], [3.072, 6.487, 8.228], [7.533, 4.379, 7.73], [9.766, 6.282, 14.159], [8.498, 3.562, 5.416], [2.8, 2.696, 7.353], [2.338, 1.529, 9.663], [0.266, 5.056, 12.0], [5.346, 7.238, 11.648], [9.347, 2.106, 7.392], [7.524, 4.675, 6.144], [0.456, 6.29, 13.065], [7.769, 8.031, 7.473], [2.788, 3.529, 13.548], [6.704, 9.218, 7.503], [0.067, 6.768, 8.711], [7.637, 7.042, 12.764], [3.265, 4.152, 5.269], [8.193, 6.123, 5.76], [9.105, 8.671, 5.233], [10.307, 3.628, 12.636], [6.109, 5.036, 13.044], [8.995, 0.75, 9.58], [7.908, 1.756, 10.326], [9.963, 10.041, 5.546], [0.976, 9.902, 5.026], [5.645, 8.907, 6.318], [2.952, 1.328, 8.218], [6.499, 1.502, 9.609], [4.436, 1.294, 18.361], [6.546, 6.066, 11.915], [3.776, 6.953, 11.205], [0.36, 0.789, 12.689], [3.075, 5.137, 13.562], [0.287, 7.708, 12.362], [2.338, 2.895, 5.797], [9.503, 0.739, 13.53], [3.766, 6.595, 9.665], [7.099, 5.534, 10.447], [3.351, 7.867, 7.392], [0.69, 3.065, 5.664], [9.98, 10.101, 7.168], [4.397, 5.188, 5.907], [5.469, 0.23, 9.563], [6.041, 9.288, 8.997], [3.42, 5.607, 12.042], [5.934, 4.643, 5.704], [2.359, 10.478, 5.641], [3.961, 5.355, 7.475], [3.424, 9.337, 5.219], [2.252, 0.192, 7.273], [2.692, 1.472, 5.046], [4.458, 0.77, 8.481], [8.807, 7.499, 6.366], [10.143, 7.243, 7.229], [4.354, 6.725, 5.292], [0.42, 7.981, 9.803], [9.418, 5.7, 9.214], [8.36, 3.302, 10.009], [9.003, 0.622, 7.949], [7.481, 0.161, 7.52], [2.663, 8.153, 11.396], [3.936, 4.916, 23.545], [5.086, 3.165, 23.97], [8.249, 8.385, 19.803], [5.878, 4.712, 15.172], [1.828, 2.477, 15.006], [0.264, 10.188, 18.651], [10.336, 3.174, 23.974], [1.544, 10.177, 20.29], [1.618, 1.43, 18.345], [1.542, 3.063, 20.292], [2.644, 3.172, 23.921], [7.24, 0.392, 14.767], [5.406, 4.916, 22.156], [10.444, 6.194, 16.687], [6.774, 6.858, 20.033], [5.405, 8.418, 22.154], [10.332, 10.173, 23.969], [3.035, 8.365, 19.851], [7.89, 10.172, 23.919], [7.932, 8.422, 21.962], [5.407, 1.419, 22.151], [4.268, 4.864, 18.277], [2.641, 10.169, 23.916], [9.318, 10.172, 20.126], [1.795, 6.087, 13.914], [2.685, 1.424, 21.961], [4.114, 10.136, 20.078], [2.683, 8.423, 21.957], [9.465, 3.187, 20.185], [5.083, 10.168, 23.966], [5.081, 6.666, 23.969], [6.848, 3.132, 20.303], [5.558, 3.099, 18.572], [1.271, 10.174, 22.443], [2.962, 1.383, 19.857], [7.934, 4.92, 21.964], [10.332, 6.67, 23.97], [0.715, 3.173, 16.602], [7.889, 6.675, 23.92], [9.298, 4.173, 17.97], [6.525, 3.168, 22.444], [8.258, 1.453, 19.903], [1.274, 3.175, 22.446], [1.351, 4.842, 18.576], [4.796, 8.387, 18.459], [7.936, 1.424, 21.963], [6.751, 10.086, 20.279], [7.893, 3.172, 23.921], [2.896, 4.879, 19.87], [3.934, 8.417, 23.542], [9.184, 8.421, 23.547], [8.26, 4.803, 19.807], [6.52, 6.668, 22.445], [9.187, 4.92, 23.548], [2.64, 6.673, 23.912], [3.939, 1.418, 23.545], [6.763, 4.872, 18.476], [9.708, 4.509, 15.955], [6.522, 10.169, 22.444], [0.155, 8.423, 22.157], [1.603, 6.731, 20.307], [4.673, 0.352, 13.898], [1.751, 8.476, 18.295], [6.884, 1.36, 18.447], [9.188, 1.423, 23.548], [0.446, 6.816, 18.471], [0.157, 1.427, 22.158], [2.685, 4.918, 21.959], [1.27, 6.672, 22.441], [9.738, 8.445, 18.412], [3.472, 1.83, 15.825], [0.155, 4.922, 22.155], [0.274, 3.714, 14.216], [5.712, 6.356, 16.617], [7.782, 9.683, 16.23], [4.069, 6.59, 19.968], [9.35, 6.494, 19.806], [7.98, 2.049, 13.795], [1.572, 0.935, 13.778], [8.515, 2.869, 15.363], [5.67, 3.166, 16.495], [0.363, 3.051, 18.639], [7.265, 9.029, 18.028], [6.114, 2.63, 14.116], [9.702, 1.469, 18.444], [4.085, 5.373, 14.766], [7.781, 5.526, 15.204], [8.711, 3.524, 12.756], [9.419, 10.244, 16.594], [5.212, 1.295, 15.336], [6.35, 9.591, 12.597], [4.061, 3.135, 20.038], [5.464, 6.399, 18.445], [5.76, 10.376, 16.616], [7.632, 1.321, 11.87], [5.576, 10.213, 18.681], [3.288, 1.588, 11.734]]}, "structure_after_r2SCAN": {"cell_angstrom": [10.5, 10.5, 29.0], "elements": "O O O O O Si Si Si Si O Si Si O O O O O O O O Si Si O O Si Si O O O O Si O O Si Si O O Si O O Si Si Si Si O Si O O O O O O Si Si O O O Si O O O O O Si O O O O O Si O O Hf O Hf Hf Hf Hf O O O O O O O O O O O Hf O O O O O O O O O O O O O O Hf Hf Hf O O O O O Hf Hf Hf O O O O O Hf Hf Hf Hf Hf Hf O Hf O Hf Hf O O O O O Hf Hf O O Hf O O O O O Ta O O Ta O O O Ta O O O O O O O Ta Sr O Ta O O Ta Sr", "tags": "0110100111100100111001010110001111000011111110111000011100000000001110012211112111212112212221211212122112122121212112121221222211221111212221121111111111111111111111111", "positions_angstrom": [[1.5, 6.109, 8.361], [0.427, 2.101, 11.838], [0.767, 9.934, 11.547], [9.453, 1.032, 5.034], [7.965, 7.887, 14.961], [4.208, 8.184, 6.039], [9.647, 2.476, 5.829], [8.242, 6.495, 14.18], [1.068, 8.376, 11.198], [4.931, 10.419, 11.005], [8.083, 4.679, 9.275], [3.072, 6.487, 8.228], [7.533, 4.379, 7.73], [9.779, 6.031, 14.075], [8.498, 3.562, 5.416], [2.8, 2.696, 7.353], [2.326, 1.513, 9.655], [0.31, 4.865, 11.938], [5.338, 7.074, 11.664], [9.347, 2.106, 7.392], [7.524, 4.675, 6.144], [0.493, 6.087, 13.017], [7.769, 8.031, 7.473], [2.829, 3.338, 13.485], [6.704, 9.218, 7.503], [0.051, 6.717, 8.692], [7.646, 6.784, 12.684], [3.265, 4.152, 5.269], [8.193, 6.123, 5.76], [9.105, 8.671, 5.233], [10.33, 3.438, 12.555], [6.101, 4.76, 12.909], [9.017, 0.712, 9.57], [7.918, 1.71, 10.288], [9.963, 10.041, 5.546], [0.976, 9.902, 5.026], [5.645, 8.907, 6.318], [2.952, 1.328, 8.218], [6.5, 1.492, 9.584], [4.49, 0.857, 18.192], [6.521, 5.866, 11.846], [3.769, 6.818, 11.2], [0.386, 0.62, 12.595], [3.101, 4.946, 13.508], [0.326, 7.524, 12.355], [2.338, 2.895, 5.797], [9.539, 0.542, 13.453], [3.793, 6.542, 9.65], [7.056, 5.44, 10.359], [3.351, 7.867, 7.392], [0.69, 3.065, 5.664], [9.98, 10.101, 7.168], [4.397, 5.188, 5.907], [5.476, 0.217, 9.545], [6.051, 9.272, 8.996], [3.408, 5.448, 11.989], [5.934, 4.643, 5.704], [2.359, 10.478, 5.641], [3.961, 5.355, 7.475], [3.424, 9.337, 5.219], [2.252, 0.192, 7.273], [2.692, 1.472, 5.046], [4.458, 0.77, 8.481], [8.807, 7.499, 6.366], [10.143, 7.243, 7.229], [4.354, 6.725, 5.292], [0.377, 7.894, 9.807], [9.423, 5.639, 9.196], [8.385, 3.251, 9.996], [9.003, 0.622, 7.949], [7.481, 0.161, 7.52], [2.666, 8.015, 11.406], [4.022, 4.456, 23.365], [5.172, 2.705, 23.79], [8.326, 7.948, 19.627], [5.913, 4.36, 15.013], [1.889, 2.231, 14.908], [0.301, 9.758, 18.436], [10.422, 2.714, 23.794], [1.617, 9.73, 20.096], [1.666, 1.004, 18.155], [1.611, 2.609, 20.117], [2.73, 2.712, 23.741], [7.291, 0.135, 14.689], [5.492, 4.456, 21.976], [10.553, 5.817, 16.531], [6.849, 6.417, 19.871], [5.491, 7.958, 21.974], [10.418, 9.713, 23.789], [3.102, 7.935, 19.671], [7.976, 9.712, 23.739], [8.018, 7.962, 21.782], [5.493, 0.959, 21.971], [4.317, 4.426, 18.106], [2.727, 9.709, 23.736], [9.387, 9.735, 19.934], [1.815, 5.866, 13.893], [2.771, 0.964, 21.782], [4.181, 9.704, 19.922], [2.769, 7.963, 21.777], [9.535, 2.756, 20.029], [5.169, 9.708, 23.786], [5.167, 6.206, 23.789], [6.926, 2.672, 20.12], [5.615, 2.661, 18.412], [1.357, 9.714, 22.264], [3.012, 0.936, 19.669], [8.02, 4.46, 21.784], [10.418, 6.21, 23.79], [0.705, 2.793, 16.474], [7.975, 6.215, 23.74], [9.354, 3.819, 17.85], [6.611, 2.708, 22.264], [8.317, 1.013, 19.718], [1.36, 2.715, 22.266], [1.42, 4.404, 18.419], [4.844, 7.956, 18.307], [8.022, 0.964, 21.783], [6.819, 9.657, 20.109], [7.979, 2.712, 23.741], [2.969, 4.438, 19.692], [4.02, 7.957, 23.362], [9.27, 7.961, 23.367], [8.327, 4.377, 19.632], [6.606, 6.208, 22.265], [9.273, 4.46, 23.368], [2.726, 6.213, 23.732], [4.025, 0.958, 23.365], [6.806, 4.43, 18.331], [9.727, 4.185, 15.825], [6.608, 9.709, 22.264], [0.241, 7.963, 21.977], [1.682, 6.283, 20.138], [4.688, 0.017, 13.809], [1.821, 8.024, 18.123], [6.956, 0.913, 18.244], [9.274, 0.963, 23.368], [0.519, 6.389, 18.324], [0.243, 0.967, 21.978], [2.771, 4.458, 21.78], [1.356, 6.212, 22.261], [9.8, 7.999, 18.244], [3.505, 1.514, 15.709], [0.241, 4.462, 21.975], [0.32, 3.468, 14.129], [5.785, 5.984, 16.496], [7.833, 9.375, 16.109], [4.136, 6.149, 19.82], [9.417, 6.068, 19.665], [8.0, 1.802, 13.702], [1.622, 0.737, 13.656], [8.468, 2.62, 15.3], [5.707, 2.795, 16.358], [0.41, 2.628, 18.484], [7.329, 8.632, 17.871], [6.1, 2.319, 13.98], [9.745, 1.054, 18.273], [4.153, 5.149, 14.682], [7.789, 5.222, 15.076], [8.74, 3.328, 12.726], [9.519, 9.817, 16.476], [5.24, 0.944, 15.236], [6.366, 9.357, 12.459], [4.126, 2.692, 19.871], [5.521, 5.957, 18.302], [5.774, 9.947, 16.46], [7.653, 1.177, 11.8], [5.625, 9.769, 18.518], [3.334, 1.525, 11.687]]}, "run_times": ["melt and quench of 2 cells with the learned potential PET-MAD, 64 runs (169 atoms): 2,132 to 3,980 s each on 4 vCPUs (AMD EPYC, Intel Xeon).", "r²SCAN relaxation, 128 runs (169 atoms): 130 to 752 s each on 16 vCPUs (AMD EPYC, Intel Xeon).", "HSE06 single point, 4 runs (169 atoms): 419 to 652 s each on 16 vCPUs (AMD EPYC)."]}